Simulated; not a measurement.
{"material": "β-AlGaO₃/β-Al₁.₅In₀.₅O₃ on β-Ga₂O₃(001)", "family": "junctions of β-Ga₂O₃'s alloys", "design": {"substrate": "beta-Ga2O3", "face": "001", "first": "beta-AlGaO3", "second": "beta-Al1.5In0.5O3"}, "junction": "β-AlGaO₃/β-Al₁.₅In₀.₅O₃ on β-Ga₂O₃(001)", "structure": "β-gallia", "substrate": "β-Ga₂O₃", "face": "(001)", "method": {"program": "dft", "version": "0.2.0 for most permittivities and relaxations of superlattices", "settings": "PAW at 520 eV. Each layer is relaxed in r²SCAN as a strained bulk crystal. Its band edges are those of a dielectric-dependent hybrid, which is PBE0 with its share of exact exchange set once to the inverse of the layer's electronic permittivity in r²SCAN. r²SCAN adds the shifts from a finer k-mesh and from spin–orbit coupling. The potentials at the atoms of an r²SCAN superlattice line up the two layers, whose middles are held while the interfaces relax, and the barriers are the mean of its two interfaces'."}, "check_against_measurements": {"summary": "The barrier for electrons was compared with 10 measured junctions of β-(Al,Ga)₂O₃ on β-Ga₂O₃ (Bhuiyan et al., 2020, 2021 and 2023; Wakabayashi et al., 2018), each a valence offset from photoemission plus measured gaps, with up to 52% Al, which was rounded to eighths. Its mean error was 0.07 eV in a value and 0.12 eV in a change between two junctions, but nine of the ten come from one laboratory and are uncertain by 0.15 to 0.2 eV, and four are on (100), which isn't offered here since its calculated value depends by up to 0.2 eV on where the alloy's cell is cut. The barrier for holes, on which the type of alignment rests, failed its check, and the face's effect, alloys with In or more Al, other substrates and the gaps are unchecked.", "properties": {"barrier for electrons": {"bar": "met", "least_change_taken_as_resolved": "0.2 eV"}}, "failed": {"barrier for holes": "an error in a change of 0.133 eV, against a bar of 0.06 and 0.125 for predicting no change"}}, "warnings": "An alloy is one small ordered cell, the interfaces are undoped, and the atoms don't vibrate. Whether a layer could be grown, or would relax its strain, separate or take another structure, is untested.", "definitions": "The barrier for electrons is the second layer's conduction edge less the first's, and that for holes is the first's valence edge less the second's. Of the four methods, the last is the result, and the only one that the check against measurements speaks of. The substrate only sets the lattice in the plane. Strain is positive under tension, against a lattice that in an alloy is interpolated linearly between calculated ones.", "barriers_from_the_first_layer_into_the_second_eV": {"r²SCAN": {"electrons": -0.039, "holes": 0.028}, "HSE06": {"electrons": -0.116, "holes": 0.041}, "dielectric-dependent hybrid": {"electrons": -0.08, "holes": 0.142}, "that hybrid with spin–orbit coupling": {"electrons": -0.08, "holes": 0.143}}, "calculated_alignment": "between straddling and staggered, as one barrier is under 0.1 eV", "layers": [{"material": "β-AlGaO₃", "is_an_ordered_model_of_an_alloy": true, "strains_along_the_cell_vectors_in_the_plane_percent": [1.85, 2.19], "principal_strains_in_the_plane_percent": [1.85, 2.19], "strain_along_the_growth_percent": -1.2, "mean_bonds_A": {"Al–O": 1.953, "Ga–O in tetrahedra": 1.854}, "electronic_permittivity_r2scan": 3.37, "share_of_exact_exchange": 0.297, "orbitals_of_the_edges_r2scan": {"valence": {"O 2p": 0.987, "Ga 3d": 0.01}, "conduction": {"O 2s": 0.306, "O 2p": 0.055, "Al 3s": 0.208, "Ga 4s": 0.427}}, "gap_eV": {"r²SCAN": 3.703, "HSE06": 4.825, "dielectric-dependent hybrid": 6.044, "that hybrid with spin–orbit coupling": 6.044}, "structure_before_relaxing_A": {"symbols": ["O", "O", "O", "O", "O", "O", "O", "O", "O", "O", "O", "O", "Al", "Al", "Al", "Al", "Ga", "Ga", "Ga", "Ga"], "cell": [[12.254, 0.0, 0.0], [0.0, 3.039, 0.0], [-1.359069, 0.0, 5.479847]], "positions": [[1.872412, 0.0, 0.602783], [7.999412, 1.5195, 0.602783], [5.728703, 0.0, 1.408321], [11.855703, 1.5195, 1.408321], [9.540145, 0.0, 2.394693], [3.413145, 1.5195, 2.394693], [1.354786, 0.0, 3.085154], [7.481786, 1.5195, 3.085154], [5.166228, 0.0, 4.071526], [-0.960772, 1.5195, 4.071526], [9.022519, 0.0, 4.877064], [2.895519, 1.5195, 4.877064], [7.660892, 0.0, 1.720672], [1.533892, 1.5195, 1.720672], [3.234039, 0.0, 3.759175], [9.361039, 1.5195, 3.759175], [10.872531, 0.0, 1.123369], [4.745531, 1.5195, 1.123369], [0.0224, 0.0, 4.356478], [6.1494, 1.5195, 4.356478]]}, "structure_after_relaxing_A": {"symbols": ["O", "O", "O", "O", "O", "O", "O", "O", "O", "O", "O", "O", "Al", "Al", "Al", "Al", "Ga", "Ga", "Ga", "Ga"], "cell": [[12.254, 0.0, 0.0], [0.0, 3.039, 0.0], [-1.439284, 0.0, 5.479322]], "positions": [[1.796307, -0.0, 0.633096], [7.923307, 1.5195, 0.633096], [5.776248, -0.0, 1.439448], [11.903248, 1.5195, 1.439448], [9.463234, 0.0, 2.381078], [3.336234, 1.5195, 2.381078], [1.351483, -0.0, 3.098244], [7.478483, 1.5195, 3.098244], [5.038468, -0.0, 4.039874], [-1.088532, 1.5195, 4.039874], [9.01841, 0.0, 4.846226], [2.89141, 1.5195, 4.846226], [7.634538, -0.0, 1.730602], [1.507538, 1.5195, 1.730602], [3.180178, 0.0, 3.74872], [9.307178, 1.5195, 3.74872], [10.885902, -0.0, 1.147825], [4.758902, 1.5195, 1.147825], [-0.071186, 0.0, 4.331497], [6.055814, 1.5195, 4.331497]]}}, {"material": "β-Al₁.₅In₀.₅O₃", "is_an_ordered_model_of_an_alloy": true, "strains_along_the_cell_vectors_in_the_plane_percent": [-0.24, 0.13], "principal_strains_in_the_plane_percent": [-0.24, 0.13], "strain_along_the_growth_percent": 0.71, "mean_bonds_A": {"In–O": 2.14, "Al–O": 1.969, "Al–O in tetrahedra": 1.774}, "electronic_permittivity_r2scan": 3.22, "share_of_exact_exchange": 0.311, "orbitals_of_the_edges_r2scan": {"valence": {"O 2p": 0.969, "Al 3p": 0.02}, "conduction": {"O 2s": 0.283, "O 2p": 0.092, "In 5s": 0.323, "In 5p": 0.02, "Al 3s": 0.275, "Al 3p": 0.008}}, "gap_eV": {"r²SCAN": 3.691, "HSE06": 4.75, "dielectric-dependent hybrid": 6.106, "that hybrid with spin–orbit coupling": 6.107}, "structure_before_relaxing_A": {"symbols": ["O", "O", "O", "O", "O", "O", "O", "O", "O", "O", "O", "O", "In", "Al", "In", "Al", "Al", "Al", "Al", "Al"], "cell": [[12.254, 0.0, 0.0], [0.0, 3.039, 0.0], [-1.300396, 0.0, 5.625467]], "positions": [[1.878866, 0.0, 0.618801], [8.005866, 1.5195, 0.618801], [5.743782, 0.0, 1.445745], [11.870782, 1.5195, 1.445745], [9.565785, 0.0, 2.458329], [3.438785, 1.5195, 2.458329], [1.387819, 0.0, 3.167138], [7.514819, 1.5195, 3.167138], [5.209822, 0.0, 4.179722], [-0.917178, 1.5195, 4.179722], [9.074737, 0.0, 5.006666], [2.947737, 1.5195, 5.006666], [7.679316, 0.0, 1.766397], [1.552316, 1.5195, 1.766397], [3.274288, 0.0, 3.859071], [9.401288, 1.5195, 3.859071], [10.884559, 0.0, 1.153221], [4.757559, 1.5195, 1.153221], [0.069045, 0.0, 4.472247], [6.196045, 1.5195, 4.472247]]}, "structure_after_relaxing_A": {"symbols": ["O", "O", "O", "O", "O", "O", "O", "O", "O", "O", "O", "O", "In", "Al", "In", "Al", "Al", "Al", "Al", "Al"], "cell": [[12.254, 0.0, 0.0], [0.0, 3.039, 0.0], [-1.246663, 0.0, 5.663421]], "positions": [[1.683482, 0.0, 0.548775], [8.047202, 1.5195, 0.525741], [5.556255, 0.0, 1.445821], [11.84022, 1.5195, 1.429477], [9.773254, 0.0, 2.567718], [3.308078, 1.5195, 2.236022], [1.234083, 0.0, 3.095703], [7.699259, 1.5195, 3.427398], [5.451082, 0.0, 4.217599], [-0.832883, 1.5195, 4.233943], [9.323855, 0.0, 5.114646], [2.960135, 1.5195, 5.13768], [7.696657, 0.0, 1.880711], [1.418769, 1.5195, 1.678308], [3.31068, 0.0, 3.78271], [9.588568, 1.5195, 3.985113], [10.962471, 0.0, 1.193935], [4.691113, 1.5195, 1.126756], [0.044866, 0.0, 4.469486], [6.316225, 1.5195, 4.536665]]}}], "superlattice": {"thicknesses_A": {"β-Al₁.₅In₀.₅O₃": 14.2, "β-AlGaO₃": 13.7}, "atoms_held": [1, 4, 7, 10, 13, 16, 19, 21, 23, 25, 26, 28, 31, 34, 37, 39, 41, 44, 46, 48, 51, 53, 54, 56, 58, 60, 63, 66, 69, 72, 75, 78, 80, 82, 85, 88, 91, 93, 95, 98], "structure_before_relaxing_A": {"symbols": ["O", "O", "O", "O", "O", "O", "O", "O", "O", "O", "O", "O", "O", "O", "O", "O", "O", "O", "O", "O", "O", "O", "O", "O", "O", "O", "O", "O", "O", "O", "In", "In", "In", "Al", "Al", "Al", "In", "In", "Al", "Al", "Al", "Al", "Al", "Al", "Al", "Al", "Al", "Al", "Al", "Al", "O", "O", "O", "O", "O", "O", "O", "O", "O", "O", "O", "O", "O", "O", "O", "O", "O", "O", "O", "O", "O", "O", "O", "O", "O", "O", "O", "O", "O", "O", "Al", "Al", "Al", "Al", "Al", "Al", "Al", "Al", "Al", "Al", "Ga", "Ga", "Ga", "Ga", "Ga", "Ga", "Ga", "Ga", "Ga", "Ga"], "cell": [[12.254, 0.0, 0.0], [0.0, 3.039, 0.0], [5.539132, 0.0, 27.856857]], "positions": [[1.683482, 0.0, 0.548775], [12.690819, 0.0, 6.212196], [11.444156, 0.0, 11.875617], [8.047202, 1.5195, 0.525741], [6.800539, 1.5195, 6.189162], [5.553876, 1.5195, 11.852583], [5.556255, 0.0, 1.445821], [4.309592, 0.0, 7.109242], [3.062929, 0.0, 12.772663], [11.84022, 1.5195, 1.429477], [10.593557, 1.5195, 7.092898], [9.346894, 1.5195, 12.756319], [9.773254, 0.0, 2.567718], [8.526591, 0.0, 8.231139], [7.279928, 0.0, 13.89456], [3.308078, 1.5195, 2.236022], [2.061415, 1.5195, 7.899443], [13.068752, 1.5195, 13.562864], [1.234083, 0.0, 3.095703], [12.24142, 0.0, 8.759124], [7.699259, 1.5195, 3.427398], [6.452596, 1.5195, 9.090819], [5.451082, 0.0, 4.217599], [4.204419, 0.0, 9.88102], [11.421117, 1.5195, 4.233943], [10.174454, 1.5195, 9.897364], [9.323855, 0.0, 5.114646], [8.077192, 0.0, 10.778067], [2.960135, 1.5195, 5.13768], [13.967472, 1.5195, 10.801101], [7.696657, 0.0, 1.880711], [6.449994, 0.0, 7.544132], [5.203331, 0.0, 13.207553], [1.418769, 1.5195, 1.678308], [12.426106, 1.5195, 7.341729], [11.179443, 1.5195, 13.00515], [3.31068, 0.0, 3.78271], [2.064017, 0.0, 9.446131], [9.588568, 1.5195, 3.985113], [8.341905, 1.5195, 9.648534], [10.962471, 0.0, 1.193935], [9.715808, 0.0, 6.857356], [8.469145, 0.0, 12.520777], [4.691113, 1.5195, 1.126756], [3.44445, 1.5195, 6.790177], [14.451787, 1.5195, 12.453598], [12.298866, 0.0, 4.469486], [11.052203, 0.0, 10.132907], [6.316225, 1.5195, 4.536665], [5.069562, 1.5195, 10.200086], [10.214007, 0.0, 17.531309], [8.774723, 0.0, 23.010632], [4.087007, 1.5195, 17.531309], [14.901723, 1.5195, 23.010632], [14.193948, 0.0, 18.337662], [12.754664, 0.0, 23.816983], [8.066948, 1.5195, 18.337662], [6.627664, 1.5195, 23.816983], [5.626934, 0.0, 19.279292], [16.44165, 0.0, 24.758614], [11.753934, 1.5195, 19.279292], [10.31465, 1.5195, 24.758614], [11.208467, 0.0, 14.517135], [9.769183, 0.0, 19.996458], [8.329899, 0.0, 25.475779], [5.081467, 1.5195, 14.517135], [15.896183, 1.5195, 19.996458], [14.456899, 1.5195, 25.475779], [14.895452, 0.0, 15.458765], [13.456168, 0.0, 20.938088], [12.016884, 0.0, 26.41741], [8.768452, 1.5195, 15.458765], [7.329168, 1.5195, 20.938088], [5.889884, 1.5195, 26.41741], [6.621394, 0.0, 16.265117], [5.18211, 0.0, 21.74444], [15.996826, 0.0, 27.223761], [12.748394, 1.5195, 16.265117], [11.30911, 1.5195, 21.74444], [9.869826, 1.5195, 27.223761], [3.798238, 0.0, 18.628816], [14.612954, 0.0, 24.108137], [9.925238, 1.5195, 18.628816], [8.485954, 1.5195, 24.108137], [13.037162, 0.0, 15.167612], [11.597878, 0.0, 20.646934], [10.158594, 0.0, 26.126255], [6.910162, 1.5195, 15.167612], [5.470878, 1.5195, 20.646934], [16.285594, 1.5195, 26.126255], [7.049602, 0.0, 18.046038], [5.610318, 0.0, 23.52536], [13.176602, 1.5195, 18.046038], [11.737318, 1.5195, 23.52536], [9.785798, 0.0, 15.750388], [8.346514, 0.0, 21.22971], [6.90723, 0.0, 26.709032], [3.658798, 1.5195, 15.750388], [14.473514, 1.5195, 21.22971], [13.03423, 1.5195, 26.709032]]}, "structure_after_relaxing_A": {"symbols": ["O", "O", "O", "O", "O", "O", "O", "O", "O", "O", "O", "O", "O", "O", "O", "O", "O", "O", "O", "O", "O", "O", "O", "O", "O", "O", "O", "O", "O", "O", "In", "In", "In", "Al", "Al", "Al", "In", "In", "Al", "Al", "Al", "Al", "Al", "Al", "Al", "Al", "Al", "Al", "Al", "Al", "O", "O", "O", "O", "O", "O", "O", "O", "O", "O", "O", "O", "O", "O", "O", "O", "O", "O", "O", "O", "O", "O", "O", "O", "O", "O", "O", "O", "O", "O", "Al", "Al", "Al", "Al", "Al", "Al", "Al", "Al", "Al", "Al", "Ga", "Ga", "Ga", "Ga", "Ga", "Ga", "Ga", "Ga", "Ga", "Ga"], "cell": [[12.254, 0.0, 0.0], [0.0, 3.039, 0.0], [5.539132, 0.0, 27.856857]], "positions": [[1.729753, 0.0, 0.645376], [12.690819, 0.0, 6.212196], [11.489536, 0.0, 11.884221], [8.051621, 1.5195, 0.498127], [6.800539, 1.5195, 6.189162], [5.572574, 1.5195, 11.815337], [5.52677, 0.0, 1.42078], [4.309592, 0.0, 7.109242], [3.01572, 0.0, 12.707712], [11.843478, 1.5195, 1.421291], [10.593557, 1.5195, 7.092898], [9.390048, 1.5195, 12.787261], [9.761324, 0.0, 2.56352], [8.526591, 0.0, 8.231139], [7.22082, 0.0, 13.813142], [3.322715, 1.5195, 2.23579], [2.061415, 1.5195, 7.899443], [13.084321, 1.5195, 13.70941], [1.241858, 0.0, 3.117441], [12.24142, 0.0, 8.759124], [7.689858, 1.5195, 3.410789], [6.452596, 1.5195, 9.090819], [5.457223, 0.0, 4.222146], [4.204419, 0.0, 9.88102], [11.420371, 1.5195, 4.223114], [10.174454, 1.5195, 9.897364], [9.323855, 0.0, 5.114646], [8.097492, 0.0, 10.778516], [2.960135, 1.5195, 5.13768], [13.916771, 1.5195, 10.805029], [7.673255, 0.0, 1.850571], [6.449994, 0.0, 7.544132], [5.123187, 0.0, 13.12919], [1.418164, 1.5195, 1.746684], [12.426106, 1.5195, 7.341729], [11.250647, 1.5195, 13.021763], [3.339829, 0.0, 3.780793], [2.064017, 0.0, 9.446131], [9.57869, 1.5195, 3.97613], [8.341905, 1.5195, 9.648534], [10.948165, 0.0, 1.194899], [9.715808, 0.0, 6.857356], [8.48868, 0.0, 12.513508], [4.672141, 1.5195, 1.060268], [3.44445, 1.5195, 6.790177], [14.379543, 1.5195, 12.480733], [12.298866, 0.0, 4.469486], [11.063023, 0.0, 10.13698], [6.316225, 1.5195, 4.536665], [5.063301, 1.5195, 10.181502], [10.236122, 0.0, 17.537637], [8.774723, 0.0, 23.010632], [4.065527, 1.5195, 17.537685], [14.901723, 1.5195, 23.010632], [14.193948, 0.0, 18.337662], [12.761237, 0.0, 23.831188], [8.066948, 1.5195, 18.337662], [6.629224, 1.5195, 23.803204], [5.626934, 0.0, 19.279292], [16.449637, 0.0, 24.779587], [11.753934, 1.5195, 19.279292], [10.307686, 1.5195, 24.74805], [11.150124, 0.0, 14.432215], [9.769183, 0.0, 19.996458], [8.320044, 0.0, 25.470981], [5.069687, 1.5195, 14.662664], [15.896183, 1.5195, 19.996458], [14.477747, 1.5195, 25.478203], [14.840765, 0.0, 15.404352], [13.456168, 0.0, 20.938088], [11.985718, 0.0, 26.410807], [8.821639, 1.5195, 15.490859], [7.329168, 1.5195, 20.938088], [5.899882, 1.5195, 26.400837], [6.679229, 0.0, 16.264772], [5.18211, 0.0, 21.74444], [16.058322, 0.0, 27.317581], [12.717917, 1.5195, 16.221992], [11.30911, 1.5195, 21.74444], [9.851199, 1.5195, 27.212489], [3.798238, 0.0, 18.628816], [14.641132, 0.0, 24.111216], [9.925238, 1.5195, 18.628816], [8.476584, 1.5195, 24.10038], [12.957741, 0.0, 15.086213], [11.597878, 0.0, 20.646934], [10.132916, 0.0, 26.106416], [6.995714, 1.5195, 15.179549], [5.470878, 1.5195, 20.646934], [16.293914, 1.5195, 26.193332], [7.056858, 0.0, 18.048787], [5.610318, 0.0, 23.52536], [13.160703, 1.5195, 18.019154], [11.737318, 1.5195, 23.52536], [9.816243, 0.0, 15.751721], [8.346514, 0.0, 21.22971], [6.897396, 0.0, 26.710794], [3.573027, 1.5195, 15.788348], [14.473514, 1.5195, 21.22971], [13.014679, 1.5195, 26.633748]]}}, "run_times": ["r²SCAN relaxation of a strained layer in the DFT code (20 atoms): 17 s on 16 vCPUs (AMD EPYC).", "r²SCAN bands and permittivity of a strained layer in the DFT code (20 atoms): 202 s on 16 vCPUs (AMD EPYC).", "r²SCAN, HSE06, dielectric-dependent hybrid and spin–orbit levels of a strained layer in the DFT code (20 atoms): 48 s on 16 vCPUs (AMD EPYC).", "r²SCAN relaxation of a strained layer in the DFT code (20 atoms): 19 s on 16 vCPUs (AMD EPYC).", "r²SCAN bands and permittivity of a strained layer in the DFT code (20 atoms): 83 s on 16 vCPUs (Intel Xeon).", "r²SCAN, HSE06, dielectric-dependent hybrid and spin–orbit levels of a strained layer in the DFT code (20 atoms): 45 s on 16 vCPUs (AMD EPYC).", "r²SCAN relaxation of the superlattice (100 atoms): 134 s on 16 vCPUs (Intel Xeon)."]}